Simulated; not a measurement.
{"property": "binding energies and charge levels of a defect pair", "host": "bixbyite In₂O₃", "formula": "In2O3", "space_group": "Ia-3", "defect": "Ge on a site of In next to Sn on a site of In", "symbol": "Ge_In–Sn_In", "method": "The defects' values and the gaps are calculated by DFT, and not measured. The main ones are the hybrid HSE06's, with PBE0's and r²SCAN's beside them where those were obtained. The program is the DFT code, a plane-wave PAW code, at 420 eV, with one mean-value k-point in each supercell. In every functional the cell is held at r²SCAN's lattice, and the host's sites and the distances between them are r²SCAN's. At each charge r²SCAN relaxed many starts in the small cell (sites, bonds made or broken, spins and random moves), and the best of those in the main cell. HSE06 then relaxed the best few at the charges that might be stable, with further starts where a carrier might settle on one atom. PBE0, whose gap is wider, relaxed HSE06's lowest states again. Charged cells have Kumagai and Oba's correction (Phys. Rev. B 89, 195205), by our own code, with the static permittivity. Band edges are the perfect crystal's in the same functional, a hybrid's from a coarse mesh plus r²SCAN's change to a fine one, and they aren't shifted to the measured gap. As a check of the size, r²SCAN's lowest structures were relaxed again in the large cell. There is no spin–orbit coupling, dispersion term or vibrational energy. Each run's spin is collinear and fixed. Open shells with no net spin were tried only on dangling bonds in a covalent crystal, or where some moments had turned over by themselves. Holes on separate anions were mostly tried only with parallel spins, so their net spin is undecided.", "known_error": "Against 60 measured levels of pairs, most of them in Si and none a deep one in an oxide, this method's HSE06 missed by 0.09 eV on average and by at most 0.42, so close levels or spins may be in the wrong order, and 14 of the 60 came out metastable or at or beyond a band's edge. Against 18 measured binding energies HSE06 missed by 0.21 eV on average and by at most 0.74, nearly always binding too strongly. Other functionals' values weren't checked against measurements. Levels in wide-gap oxides and nitrides are probably less sure, since they move with the share of exact exchange. The large cell moved about 95% of r²SCAN's levels and bindings by 0.09 eV or less, though it tends to move a layered host's further. Searching 61 defects again, with three times the random moves, found a lower state in HSE06 for 5 of them, by 0.2 to 0.5 eV, and at 7 of 183 stable charges.", "definitions": "The two parts are nearest neighbours of their kinds of site, and an interstitial lies beside its partner or on an atom beside it. A binding energy is the separate parts' energy less the pair's, so it's positive where they attract. At a fixed charge the parts share it in the cheapest way that their counted states allow, which may leave a hole (h⁺) or an electron (e⁻) to the crystal. At a given Fermi level each has its own stable charge, and electrons come and go at that level. A neutral defect is the lowest of its neutral state and its charged ones with their carriers given to the crystal, at the band's edge or self-trapped. Each charge has the lowest sites, shape and spin that were found for it, so a level may join states on unlike sites. Levels are thermodynamic. Stable charges, structures and unlabelled values are HSE06's. A level at or just beyond an edge is of a localised state, and may lie inside the real gap, above all where HSE06's is too narrow. Another functional's values are for the same charges, from its own valence band, and may lie outside its own gap. They're left out where no such state was obtained in it, or its lowest isn't counted. A state isn't counted if a carrier has over 30% of its weight spread on the far half of the atoms, so shallow, hydrogen-like levels are missing, and such a donor or acceptor shows as charged across the gap. Nor is one in which the host breaks down at an extreme charge, by joining its anions with more holes than the parts bring or by further atoms leaving their sites, though most that have a milder charge's shape do count, as do most pairs with v_O at +2. Such states weren't searched in full. A state's energy is its cell's less the perfect cell's, with its electrons exchanged at the valence band's top and no reservoir for its atoms. Its nearest atoms are in Å from its middle. An atom's moment is the spin in its share of the cell, which can be a neighbour's dangling bond's. A small v is a vacancy.", "band_gap_eV": {"HSE06": 2.6, "PBE0": 3.3, "r2SCAN": 1.66}, "binding_energies": {"at_fixed_charge": [{"reaction": "Ge_In(+1) + Sn_In(+1) → Ge_In–Sn_In(+2)", "binding_eV": {"HSE06": -0.42, "PBE0": -0.42, "r2SCAN": -0.42, "r2SCAN_in_the_large_cell": -0.42}}], "by_fermi_level_in_HSE06": [{"fermi_level": "the host's own trapped hole's", "reaction": "Ge_In(+1) + Sn_In(+1) → Ge_In–Sn_In(+2)", "binding_eV": {"HSE06": -0.42}}, {"fermi_level": "mid-gap", "reaction": "Ge_In(+1) + Sn_In(+1) → Ge_In–Sn_In(+2)", "binding_eV": {"HSE06": -0.42}}, {"fermi_level": "the conduction band's bottom", "reaction": "Ge_In(+1) + Sn_In(+1) → Ge_In–Sn_In(+2)", "binding_eV": {"HSE06": -0.42}}], "between_neutral_defects_in_HSE06": {"binding_eV": {"HSE06": -0.42}, "with_their_carriers_in_the_crystal": ["Ge_In–Sn_In(+2)", "Ge_In(+1)", "Sn_In(+1)"]}}, "stable_charges_in_HSE06": [2], "charge_transition_levels": [], "parts_alone": {"Ge_In": {"stable_charges_in_HSE06": [1], "charge_transition_levels": []}, "Sn_In": {"stable_charges_in_HSE06": [1], "charge_transition_levels": []}}, "states": [{"method": "HSE06", "charge": 2, "stable_for_fermi_levels_eV": [0.0, 2.6], "net_spin_μB": 0, "structure": "One Ge lies on a 6-fold site of In, with 6 O at 1.93 to 2.07 Å. One Sn lies on a 6-fold site of In, with 6 O at 2.04 to 2.13 Å. Those two atoms are 3.85 Å apart.", "energy_eV": {"HSE06": 874.692}, "of_which_Kumagai_Oba_correction_eV": 0.465, "nearest_atoms": ["Ge 1.45 0.00 1.26", "Sn -1.45 0.00 -1.26", "O 2.66 1.27 0.46", "O 2.69 -0.77 2.53", "O 2.22 -1.25 0.00", "O 0.64 1.29 2.47", "O 0.17 -1.23 2.04", "O 0.03 -0.89 -2.36", "O 0.11 0.80 -0.09", "O -2.15 -1.28 0.24", "O -2.12 1.31 -2.77", "O -2.59 1.38 -0.14", "O -2.64 -1.34 -2.42"], "next_state_found": {"method": "HSE06", "higher_by_eV": {"HSE06": 0.06}, "net_spin_μB": 0, "structure": "One Ge lies on a 6-fold site of In, with 6 O at 1.92 to 2.05 Å. One Sn lies on a 6-fold site of In, with 6 O at 2.04 to 2.17 Å. Those two atoms are 3.29 Å apart."}}], "search": {"charges_tried": [0, 1, 2], "r2SCAN_relaxations_in_the_small_cell": 158, "r2SCAN_relaxations_in_the_main_cell": 7, "HSE06_relaxations": 3}, "host_crystal": {"lattice": "relaxed in r²SCAN", "primitive_cell_Å": ["5.0785 5.0785 5.0785", "5.0785 -5.0785 -5.0785", "-5.0785 5.0785 -5.0785"], "atoms_Å": ["In 0.0000 0.0000 0.0000", "In 0.0000 5.0785 0.0000", "In 0.0000 0.0000 -5.0785", "In 5.0785 0.0000 0.0000", "In -2.1945 5.0785 -2.5393", "In 7.2731 0.0000 -2.5393", "In 2.1945 0.0000 -2.5393", "In 2.8840 5.0785 -2.5393", "In 2.5393 2.8840 0.0000", "In 2.5393 2.1945 -5.0785", "In 7.6178 2.1945 0.0000", "In -2.5393 2.8840 -5.0785", "In 0.0000 2.5393 -7.2731", "In 5.0785 2.5393 2.1945", "In 5.0785 2.5393 -2.8840", "In 0.0000 2.5393 -2.1945", "O 0.9685 1.4232 -3.7361", "O 4.1100 3.6553 -1.3424", "O -0.9685 3.6553 -3.7361", "O 6.0471 1.4232 -1.3424", "O 0.9685 8.7339 -1.3424", "O 4.1100 -3.6553 -3.7361", "O -0.9685 6.5017 -1.3424", "O 6.0471 -1.4232 -3.7361", "O 1.3424 6.0471 -3.6553", "O 3.7361 -0.9685 -1.4232", "O 1.3424 4.1100 -1.4232", "O 3.7361 0.9685 -3.6553", "O 3.7361 6.0471 3.6553", "O 1.3424 -0.9685 -8.7339", "O 3.7361 4.1100 1.4232", "O 1.3424 0.9685 -6.5017", "O 1.4232 6.4210 0.9685", "O 3.6553 -1.3424 -6.0471", "O 3.6553 6.4210 -0.9685", "O 1.4232 -1.3424 -4.1100", "O 3.6553 3.7361 -4.1100", "O 1.4232 1.3424 -0.9685", "O 1.4232 3.7361 -6.0471", "O 3.6553 1.3424 0.9685"], "static_permittivity_in_r2SCAN_xx_yy_zz": [10.5, 10.5, 10.5], "supercells": {"small": {"atoms": 80, "nearest_image_Å": 10.2}, "main": {"atoms": 160, "nearest_image_Å": 14.4, "matrix": [[-1, 1, 0], [-1, -1, -2], [-1, -2, -1]], "k_point": [-0.02, 0.52, -0.25]}, "large": {"atoms": 320, "nearest_image_Å": 17.6}}}, "notes_on_the_results": {"notes_with_values_in_HSE06_unless_they_name_another_method": ["In HSE06 the host traps a hole by itself, 0.11 eV from the band's edge, so a further one that a defect holds no more than 0.05 eV deeper isn't counted."]}, "run_times": ["search of many r²SCAN relaxations, four at a time, in the small cell, 7 runs (80 atoms): 448 to 2,301 s each on 16 vCPUs (AMD EPYC, Intel Xeon).", "r²SCAN relaxation, in the main cell, 8 runs: 64 to 152 s each on 8 vCPUs (AMD EPYC).", "HSE06 band edges, in the primitive cell (40 atoms): 15 s on 32 vCPUs (AMD EPYC).", "r²SCAN band edges, in the primitive cell, 2 runs (40 atoms): 7 to 12 s each on 32 vCPUs (AMD EPYC).", "HSE06 relaxation, in the main cell, 4 runs: 6 to 7 s each on one H100.", "r²SCAN relaxation, in the large cell: 54 s on 32 vCPUs (AMD EPYC).", "r²SCAN relaxation, in the large cell: 6 s on one H100.", "PBE0 relaxation, in the main cell, 2 runs: 6 to 7 s each on one H100.", "PBE0 band edges, in the primitive cell (40 atoms): 12 s on 32 vCPUs (AMD EPYC)."]}